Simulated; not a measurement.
{"material": "A free film of polar orthorhombic (Pca2₁) Hf0.5Zr0.5O2 with (010) faces, 2 layers of cations thick, with its lattice free, bare", "series": ["A free film of polar orthorhombic (Pca2₁) Hf0.5Zr0.5O2 with (010) faces, 2 layers of cations thick, bare. What changes is the strain.", "A free film of polar orthorhombic (Pca2₁) Hf0.5Zr0.5O2 with (010) faces, with its lattice free, bare. What changes is the thickness.", "A free film of a compound in the phase polar orthorhombic (Pca2₁) with (010) faces, 2 layers of cations thick, with its lattice free, bare. What changes is the compound.", "A free film of Hf0.5Zr0.5O2 with faces that come from the fluorite cube's {100}, 2 layers of cations thick, with its lattice free, bare. What changes is the phase and its face."], "method": "Plane-wave PAW DFT in VASP 6.6.1, with static nuclei and a 600 eV cutoff, on a neutral periodic film of Zr2Hf2O8 with 14 Å of vacuum and a dipole correction. It was cut from the crystal's r²SCAN+rVV10 structure (indexed on a cell of 5.248, 5.039 and 5.061 Å at 90.0°, 90.2° and 90.0°), with a face of 5.061 × 5.248 Å at 90.2°. Hf and Zr fill alternate planes, which cross the film. Energies are on a 2×2 k-mesh that is shifted off Γ. Levels are on a 2×2 one with Γ, which can miss a band's edge, and so are HSE06's energies, as differences from r²SCAN+rVV10's. One-shot HSE06 is HSE06's energy and levels on r²SCAN+rVV10's orbitals, without self-consistency. There is no vibrational energy, substrate or electrode. It began as the film that was found at that lattice with the help of the learned potential PET-MAD, whose search is in its own record, and r²SCAN+rVV10 then relaxed its atoms and its face's cell, with steps from PET-MAD. Areas are those before that, and its bonds are compared with the crystal's with that strain undone. That ended out of its phase, so it also freed 2 other forms from that lattice. This one ended lowest, and came from another start than the first. The energy gained by freeing the lattice counts from the lower of that start and the first. Every atom was free, with no symmetry. The other functionals' values are single points on that structure and on its crystal's. By our own marks, a film keeps its phase if at most a twentieth of its middle layers' bonds break, as few are new, and as vectors they lie within 0.35 Å of the crystal's on average. A bond that moves by over 1.2 Å counts as broken.", "known_errors": ["r²SCAN+rVV10's bare surface energies, as means over Wulff shapes, against 17 measured on oxides, nearly all by calorimetry on powders: 28% off on average (our mark is 25%), and 7 are too large in size; the changes between them are 79% off (mark 50%), and 37 of 49 go the right way. This missed our marks. The measurements disagree too: monoclinic ZrO2 has 3.45 J/m² by its heat of solution (Radha et al., 2009), and 1.93 by that of adsorbing water (Drazin and Castro, 2015).", "r²SCAN+rVV10's shifts of the outer atoms, against 18 from diffraction on TiO2, Al2O3, MgO and ZnO: 64% off on average (our mark is 40%), and 12 are too large in size; 16 of 18 have the right sign. This missed our marks.", "The crystals' ionisation energies in HSE06, one-shot or self-consistent, against 9 from photoemission on oxides and GaN: 7% off on average (our mark is 10%), and 3 are too large in size; the changes between them are 71% off (mark 50%), and 24 of 27 go the right way. This missed our marks.", "A search with twice the effort, from another seed, found a lower form, by over 0.02 J/m², in 0 of 40 bare films that keep their phase. The largest gain was 0.00 J/m², or 0% of their mean surface energy.", "The records give the forms so found, but a film with no such start may have missed as much.", "In PBEsol, Quantum ESPRESSO's energies for each area differ from VASP's by 1.1% on average, in 82 of our bare films.", "On average over the 306 of our bare Hf0.5Zr0.5O2 films that had both, one-shot HSE06 differs from self-consistent HSE06 by 0.2% in the energy for each area, +0.05 eV (+0.6%) in the ionisation energy and +0.13 eV (+2.4%) in the gap."], "doubts": ["Some of these results are doubtful; see the notes after them."], "thickness_at_the_crystal's_density_nm": 0.5, "r²SCAN+rVV10_phase": "Of the 16 bonds that its middle has as cut, it has broken 0, and it has made 0 new. As vectors they lie 0.52 Å from the crystal's. The coordination there is 4.9. So it has left its phase, as it was cut.", "energies": {"about": "The film's energy over that of its crystal, for the area of its two faces, so it's their mean.", "excess_energy_J_per_m2": {"r²SCAN+rVV10": 1.019, "r²SCAN": 0.788, "PBEsol": 0.732, "LDA": 0.974, "one-shot HSE06": 0.628, "HSE06": 0.629, "spread_as_percent_of_the_main_value": 38}, "the_compound's_usual_phase": "monoclinic (P2₁/c)", "the_film's_energy_over_that_phase's_crystal_meV_per_cation": {"r²SCAN+rVV10": 883.2, "r²SCAN": 708.2, "PBEsol": 662.2, "LDA": 850.9, "one-shot HSE06": 586.7, "HSE06": 587.7}, "its_own_crystal's_part_of_that_meV_per_cation": {"r²SCAN+rVV10": 38.7, "r²SCAN": 54.6, "PBEsol": 55.2, "LDA": 43.3, "one-shot HSE06": 66.1, "HSE06": 66.5}}, "r²SCAN+rVV10_stress": {"principal_strains_percent": [7.71, -10.3], "energy_gained_by_freeing_the_lattice_meV_per_cation": 489.0}, "levels_eV": {"the_top's_vacuum_over_the_bottom's": {"r²SCAN+rVV10": 0.0, "r²SCAN": 0.0, "PBEsol": 0.0, "LDA": 0.0, "HSE06": 0.0}, "about_the_edges": "Against the vacuum beside each face. The film's own edges are its last filled and first empty levels, wherever in the film they lie.", "the_film's_own_edges": {"r²SCAN+rVV10": {"top": {"ionisation_energy": 8.65, "electron_affinity": 3.34}, "bottom": {"ionisation_energy": 8.65, "electron_affinity": 3.34}, "gap": 5.3}, "one-shot HSE06": {"top": {"ionisation_energy": 9.43, "electron_affinity": 2.85}, "bottom": {"ionisation_energy": 9.43, "electron_affinity": 2.85}, "gap": 6.58}, "HSE06": {"top": {"ionisation_energy": 9.43, "electron_affinity": 2.96}, "bottom": {"ionisation_energy": 9.43, "electron_affinity": 2.96}, "gap": 6.47}}, "a_triplet's_energy_over_this_state_in_r²SCAN+rVV10": "about 5.9. "}, "r²SCAN+rVV10_structure": {"about": "Coordinations are Hoppe's effective ones, with their weighted bond lengths. An anion's charge is Bader's, with its hydrogens'. A face's anions are those down to 1.2 Å under its outer layer of cations.", "space_group_within_0.05_A": "P2/c", "its_cut_leaves_two_like_faces": true, "the_crystal": {"coordination": 6.8, "bond_A": 2.139, "bader_charge_e": 2.67, "anions": ["4 O on 3 cations at 2.11 Å, -1.33 e", "4 O on 4 cations at 2.18 Å, -1.34 e"]}, "layers_of_cations_from_the_top": {"coordination": [4.9, 4.9], "bond_A": [2.049, 2.049], "bader_charge_e": [2.6, 2.6]}, "spacings_between_them_A": [2.402], "their_changes_from_the_crystal's_percent": [2.5], "each_face's_anions_and_any_foreign_ones_inside": {"top": ["2 O on 2 cations at 1.95 Å, -1.22 e", "2 O on 4 cations at 2.22 Å, -1.38 e"], "bottom": ["2 O on 2 cations at 1.95 Å, -1.22 e", "2 O on 4 cations at 2.22 Å, -1.38 e"]}, "cell_A": [[5.09, -0.446, 0.0], [-0.482, 5.085, 0.0], [0.0, 0.0, 18.5]], "fractional_positions": {"O": "0.4939 0.7493 0.6228; 0.9959 0.2579 0.6228; 0.9979 0.7563 0.5259; 0.4918 0.2509 0.5258; 0.4917 0.7509 0.4742; 0.9979 0.2563 0.4742; 0.4937 0.2493 0.3772; 0.9956 0.7579 0.3772", "Zr": "0.7449 0.0036 0.5666; 0.7447 0.5035 0.4334", "Hf": "0.2449 0.5036 0.5633; 0.2447 0.0035 0.4367"}}, "notes_on_the_results": {"doubts": ["This film has left the phase that it was cut from, so its values are those of the lowest form that was found, and its energy for each area isn't that phase's surface energy. "]}, "run_times": ["a crystal's r²SCAN+rVV10 relaxation in VASP, with steps from PET-MAD, 5 runs (12 to 24 atoms): 246 to 776 s each on 16 vCPUs (AMD EPYC, Intel Xeon).", "a search of the faces with the learned potential PET-MAD, 2 runs (12 atoms): 69 to 121 s each on 16 vCPUs (AMD EPYC, Intel Xeon).", "a film's r²SCAN+rVV10 relaxation in VASP, with steps from PET-MAD, 18 runs (12 atoms): 153 to 1,938 s each on 8 vCPUs (AMD EPYC, Intel Xeon).", "relaxations with the learned potential PET-MAD, 6 runs (12 atoms): 21 to 36 s each on 8 vCPUs (AMD EPYC, Intel Xeon).", "a film's single points in VASP, in r²SCAN+rVV10, r²SCAN, PBEsol and the LDA, with Bader's charges by critic2 (12 atoms): 205 s on 8 vCPUs (AMD EPYC).", "a film's r²SCAN+rVV10 single point in VASP, as a triplet (12 atoms): 256 s on 8 vCPUs (AMD EPYC).", "a film's one-shot HSE06 single point in VASP, after one in r²SCAN+rVV10 (12 atoms): 112 s on 16 vCPUs (Intel Xeon).", "a film's HSE06 single point in VASP, after one in r²SCAN+rVV10 (12 atoms): 312 s on 16 vCPUs (Intel Xeon).", "a crystal's single points in VASP, in r²SCAN+rVV10, r²SCAN, PBEsol and the LDA, with Bader's charges by critic2 (12 atoms): 218 s on 8 vCPUs (AMD EPYC).", "a crystal's one-shot HSE06 single point in VASP, after one in r²SCAN+rVV10, 3 runs (12 atoms): 122 to 210 s each on 8 vCPUs (AMD EPYC).", "a crystal's HSE06 single point in VASP, after one in r²SCAN+rVV10 (12 atoms): 890 s on 16 vCPUs (AMD EPYC).", "a crystal's single points in VASP, in r²SCAN+rVV10, r²SCAN, PBEsol and the LDA, with Bader's charges by critic2, 2 runs (12 atoms): 169 to 322 s each on 16 vCPUs (AMD EPYC).", "a crystal's HSE06 single point in VASP, after one in r²SCAN+rVV10, 2 runs (12 atoms): 929 to 1,161 s each on 32 vCPUs (AMD EPYC)."]}